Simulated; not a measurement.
{"formula": "SrAgAlSn2", "space_group": "I-4m2", "property": "electric field gradients and quadrupole couplings", "method": {"name": "r²SCAN", "program": "dft", "known_error": "In our tests on 74 crystals, 83 quadrupole couplings of various elements lay typically 10% from the measured ones, and within 25% four times in five, though small ones can be far off."}, "notes": ["The gradients are for atoms at rest. Vzz is the tensor's principal value of largest size. A coupling is the size of eQVzz/h, for the isotope's tabulated quadrupole moment Q (Stone, IAEA, INDC(NDS)-0833, 2021).", "Spin–orbit coupling is left out, which can move the gradients at and beside Sn. In our tests it moved some heavy elements' by next to nothing, and Bi's in Bi₂Se₃ by over half."], "caution": "Some of these results are doubtful; see the notes after them.", "values": {"sites": {"Sr": {"Vzz_1e21_V_per_m2": 1.26, "asymmetry": 0.0, "isotope": "87Sr", "quadrupole_coupling_size_MHz": 9.31, "highest_NQR_line_MHz": 1.55}, "Ag": {"Vzz_1e21_V_per_m2": -3.33, "asymmetry": 0.0}, "Al": {"Vzz_1e21_V_per_m2": -1.37, "asymmetry": 0.0, "Vzz_axis": "along c", "isotope": "27Al", "quadrupole_coupling_size_MHz": 4.85, "highest_NQR_line_MHz": 1.45}, "Sn": {"Vzz_1e21_V_per_m2": 10.9, "asymmetry": 0.89}}}, "structure": {"cell": {"a": 4.712, "c": 11.679}, "sites": [["Sr", "2a", 0, 0, 0], ["Ag", "2c", 0, 0.5, 0.25], ["Al", "2d", 0, 0.5, 0.75], ["Sn", "4e", 0, 0, 0.3785]], "relaxed_in": "r²SCAN", "starting_structure": "a calculated one from the Alexandria database"}, "ground_state": {"method": "r²SCAN", "program": "dft", "energy_above_hull_meV_per_atom": 68, "magnetic_order": "none"}, "notes_on_the_results": {"notes": ["By Löwdin's projections, Al's p orbital along the axis of Vzz holds 0.74 electrons, and the two across it 0.68 each on average. These counts move charge from anions to cations, so they compare only between sites with like neighbours, and to about 0.03 electron. In our tests an imbalance of under 0.2 electron followed the gradient poorly.", "At Sr, Ag and Sn, a coarser mesh of k-points may change the gradient by up to a quarter, or by 0.04 × 10²¹ V/m² where it is small.", "Where the asymmetry is near 1, Vzz's sign and axis say little."]}, "run_times": {"this_property": ["r²SCAN single point with electric field gradients, 2 runs (5 atoms): 25 s (1,600 k-points) and 37 s (3,087 k-points) on 4 vCPUs (AMD EPYC).", "r²SCAN single point (5 atoms, 864 k-points): 17 s on 4 vCPUs (AMD EPYC).", "Together these used 5.3 vCPU-minutes."]}}